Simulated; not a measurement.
{"formula": "NiCoTeO6", "space_group": "P4_2nm", "property": "relaxed structure and formation energy", "method": {"name": "r²SCAN+U (U = 2.4 eV on Ni and 2.3 eV on Co)", "program": "dft", "known_error": "On oxides and halides with a U in our tests, it missed measured formation enthalpies by 0.03 eV per atom and volumes by 1% on average. Its competing phases and elements may have used any of our builds. Put on one zero, their energies agreed within 0.13 meV per atom in nine of ten, but about one magnetic run in fifty ended in another state."}, "notes": ["A learned potential took the relaxation's first steps, and DFT finished it. No distortion of lower symmetry was looked for, except any that an order of spins or orbitals brings, so the crystal may be unstable against one.", "The values with spin–orbit coupling rest on a further run, with no atom moved and the spins started along c. All the others leave it out.", "The hull is built from a list of measured and predicted phases of these elements, in the same method. Most of those were relaxed by a learned potential and then loosely by DFT, which in a few left the potential's cell as it was.", "The energies of the metals with a U, and of O₂, F₂ and Cl₂, each have a shift that is fitted to measured formation enthalpies.", "A label such as O1 counts that element's sites, in the structure's order.", "The formation energy is relative to Ni's fitted energy, Co's fitted energy, trigonal Te and O₂'s fitted energy.", "Our list of phases has no other structure of this formula, so none was compared.", "In our tests on oxides, the gap in r²SCAN with a U missed measured ones by 0.5 eV on average, and was about as often too wide as too narrow.", "r²SCAN+U can choose the wrong magnetic order, or give one to a crystal that really has none."], "caution": "Some of these results are doubtful; see the notes after them.", "structure": {"cell": {"a": 4.483, "c": 8.998}, "sites": [["Ni", "2a", 0, 0, 0], ["Co", "2a", 0, 0, 0.3334], ["Te", "2a", 0, 0, 0.6674], ["O", "4c", 0.189, 0.189, 0.4979], ["O", "4c", 0.1956, 0.1956, 0.1712], ["O", "4c", 0.202, 0.202, 0.8305]], "relaxed_in": "r²SCAN+U (U = 2.4 eV on Ni and 2.3 eV on Co)", "before_relaxation": {"source": "a calculated one from the Alexandria database", "space_group": "P4_2nm", "cell": {"a": 4.536, "c": 9.081}, "sites": [["Ni", "2a", 0, 0, 0], ["Co", "2a", 0, 0, 0.3334], ["Te", "2a", 0, 0, 0.6671], ["O", "4c", 0.1876, 0.1876, 0.4963], ["O", "4c", 0.1945, 0.1945, 0.1723], ["O", "4c", 0.2035, 0.2035, 0.8305]]}}, "values": {"formation_energy_eV_per_atom": -1.104, "energy_above_hull_meV_per_atom": 48, "band_gap_eV": 0.09, "gap_is_direct": false, "least_direct_gap_eV": 0.21, "density_g_per_cm3": 6.27, "volume_Å3_per_atom": 10.05, "magnetic_order": "ferromagnetic", "kind_of_order_is_decided_in_this_method": true, "net_moment_μB_per_formula_unit": 3.0, "formation_energy_with_spin_orbit_eV_per_atom": -1.097, "band_gap_with_spin_orbit_eV": 0.09, "dimensions_of_bonding": 3, "is_polar": true, "nearest_neighbours_Å": {"Co–O": 1.89, "Te–O": 1.93, "Ni–O": 1.97}, "neighbours": {"Ni": "6 O (2 at 1.97, 2 at 1.98 and 2 at 1.99 Å) [NiO₆ octahedron, angles 78 to 101°]", "Co": "6 O (2 at 1.89, 2 at 1.90 and 2 at 1.92 Å) [CoO₆ octahedron, angles 78 to 101°]", "Te": "6 O (2 at 1.93, 2 at 1.94 and 2 at 1.95 Å) [TeO₆ octahedron, angles 76 to 101°]", "O1": "1 Co at 1.90 Å, 1 Te at 1.94 Å and 1 Ni at 1.97 Å", "O2": "1 Co at 1.92 Å, 1 Te at 1.93 Å and 1 Ni at 1.98 Å", "O3": "1 Co at 1.89 Å, 1 Te at 1.95 Å and 1 Ni at 1.99 Å"}, "shortest_distances_of_other_pairs_Å": {"Ni–Co": 3.0}, "lowest_mixture_of_other_formulas": [{"formula": "NiTeO4", "space_group": "P2_1/c", "share_of_atoms": 0.667, "formation_energy_eV_per_atom": -1.219, "structure_is_from": "the Materials Project"}, {"formula": "Co3O4", "space_group": "Fd-3m", "share_of_atoms": 0.259, "formation_energy_eV_per_atom": -1.309, "structure_is_from": "the Materials Project"}, {"formula": "O2", "share_of_atoms": 0.074}], "energy_above_that_mixture_meV_per_atom": 48}, "notes_on_the_results": {"notes": ["Through its 6 O, Ni shares edges with 1 Co and 1 Te, and corners with 4 Co and 4 Te. Through its 6 O, Co shares edges with 1 Ni and 1 Te, and corners with 4 Ni and 4 Te. Through its 6 O, Te shares edges with 1 Ni and 1 Co, and corners with 4 Ni and 4 Co.", "The relaxed crystal is itself among the listed phases, one from Alexandria.", "Occupations of the d shells' natural orbitals, out of 1 for each spin, with U = 2.3 eV on Co and 2.4 eV on Ni: Ni, majority 1.00, 0.99 × 2, 0.95, 0.93 and minority 0.99 × 3, 0.17 × 2; Co, majority 1.00, 0.99 × 2, 0.68, 0.64 and minority 0.99 × 2, 0.30, 0.29, 0.18.", "The electrons with a U may settle in several states, and this is the lowest that a search found in this cell.", "The band gap is indirect, from X to A. Both edges of the gap belong to the majority spin. The least direct gap within one spin lies at A.", "Spin–orbit coupling changes the gap by at most a third, and on average narrows the direct gaps by under a third of the least one, so the bands are taken not to be inverted by it."]}, "run_times": {"relaxation_and_ground_state": ["The learned potential PET-OMat, first guess at the structure, which DFT may not use (18 atoms): 16 s on 4 vCPUs (Intel Xeon).", "r²SCAN+U single point, 20 runs (18 atoms): from 13 s (36 k-points, spin-polarised, light settings) to 51 s (128 k-points, spin-polarised, light settings) on 4 vCPUs (AMD EPYC), summing to 10 min.", "r²SCAN+U single point, 17 runs (spin-polarised): from 14 s (36 atoms, 72 k-points, light settings) to 3.7 min (72 atoms, 128 k-points) on 16 vCPUs (AMD EPYC), summing to 12 min.", "r²SCAN+U search for the lowest filling of the orbitals, 3 runs (18 atoms, spin-polarised, light settings): from 18 s to 3.9 min (both of those: 16 k-points) on 4 vCPUs (AMD EPYC), summing to 6.8 min.", "r²SCAN+U relaxation, 7 runs: from 21 s (18 atoms, 100 k-points, spin-polarised, 6 steps) to 1.9 min (72 atoms, 36 k-points, spin-polarised, 5 steps) on 16 vCPUs (AMD EPYC), summing to 6.1 min.", "r²SCAN+U single point with band energies, 4 runs (18 atoms, spin-polarised): from 15 s (144 k-points, bands at 17 k-points) to 57 s (512 k-points, bands at 127 k-points) on 16 vCPUs (AMD EPYC), summing to 2.2 min.", "r²SCAN+U+SOC single point with band energies, 2 runs (18 atoms, 144 k-points): 2.1 min (bands at 17 k-points) and 6.9 min (with a search for the band edges over many further k-points) on 16 vCPUs (AMD EPYC).", "Together these used 8.9 vCPU-hours."]}}